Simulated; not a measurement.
{"material": "amorphous Sb₁₆Si₈Te₅₄.₇S₂₁.₃", "family": "chalcogenide glasses", "design": {"Ge": 0, "As": 0, "Sb": 16, "Si": 8, "Ga": 0, "chalcogens": {"Te": 72, "S": 28}}, "nominal_atomic_percent": {"Sb": 16, "Si": 8, "Te": 54.72, "S": 21.28}, "method": "One small cell of this glass, which a learned potential quenched from the melt. r²SCAN-D3 in the DFT code relaxed the atoms without spin, in a cell whose volume the potential had set, and HSE06 was run on the result. A gap lies between a cell's highest filled and lowest empty levels at Γ. The gap without tail states leaves about four orbitals per hundred atoms out of each band. The formation energy is from the elements' crystals, with no correction. The quench is many orders of magnitude faster than any real melt's, and the glass has no hydrogen or pores, so a deposited film may be denser or lighter. This composition may crystallise or unmix when it is really melted. In tests r²SCAN-D3 lowered the potential's resting cells by 20 to 75 meV/atom, so the potential's structures are approximate. No glass with Sb and without Ge was compared with measurements. In such selenides this potential has given Sb four Se at 2.72 Å, where measured Ge–Ga–Sb–Se glasses have three at 2.58 Å, so this network may be its artefact.", "check_against_measurements": "None of these values has been checked against measurements.", "atoms_in_the_cell": {"S": 17, "Sb": 12, "Si": 6, "Te": 43}, "shows_crystalline_order": false, "formation_energy_ev_per_atom": -0.117, "r2scan_gap_ev": 0.221, "r2scan_gap_without_tail_states_ev": 1.113, "hse06_gap_ev": 0.323, "hse06_gap_without_tail_states_ev": 1.427, "relaxation": {"converged": true, "steps": 31, "energy_change_ev": -2.742, "largest_force_left_ev_per_angstrom": 0.026}, "structure_from_the_learned_potential": {"cubic_cell_side_angstrom": 13.737, "positions_angstrom": {"S": [[0.602, 5.53, 13.551], [0.297, 12.829, 1.43], [4.452, 13.429, 9.147], [13.078, 2.382, 4.588], [0.045, 2.313, 1.074], [10.263, 1.061, 6.187], [1.632, 0.447, 6.775], [11.993, 10.303, 2.016], [11.678, 3.64, 12.364], [2.013, 11.003, 8.179], [12.704, 12.414, 8.363], [4.666, 12.065, 6.14], [11.657, 4.558, 2.055], [2.919, 11.315, 11.651], [5.172, 9.943, 8.968], [10.766, 1.128, 2.651], [1.147, 0.223, 10.245]], "Sb": [[13.484, 7.417, 1.253], [4.117, 0.647, 6.871], [4.892, 5.722, 4.409], [12.416, 0.245, 10.231], [8.046, 13.61, 5.918], [1.799, 7.774, 7.146], [5.351, 10.982, 11.282], [2.377, 8.933, 11.773], [12.448, 5.627, 11.022], [11.946, 12.113, 0.305], [8.294, 5.542, 1.695], [3.238, 0.965, 13.323]], "Si": [[4.102, 11.564, 8.144], [12.86, 4.087, 0.315], [1.047, 12.917, 8.381], [11.613, 0.815, 4.594], [12.336, 2.605, 2.605], [13.505, 11.46, 2.945]], "Te": [[8.563, 0.122, 12.594], [8.44, 9.803, 0.372], [7.901, 2.889, 0.133], [8.8, 11.022, 11.461], [12.543, 12.283, 5.121], [8.513, 12.228, 1.802], [3.237, 6.23, 9.698], [12.139, 2.532, 8.519], [5.138, 8.424, 12.457], [2.128, 5.618, 3.665], [4.097, 3.185, 1.101], [9.019, 8.441, 9.959], [8.45, 6.935, 5.714], [0.532, 3.998, 9.441], [8.366, 1.365, 10.022], [8.775, 11.186, 4.534], [4.702, 2.095, 3.671], [7.878, 2.975, 7.325], [1.437, 5.101, 6.278], [5.354, 3.893, 7.782], [4.175, 4.832, 12.119], [13.51, 8.711, 5.268], [8.906, 9.755, 7.332], [8.649, 12.412, 8.569], [5.739, 6.576, 8.485], [4.709, 8.512, 5.13], [8.114, 4.198, 11.401], [5.561, 6.246, 1.708], [12.979, 10.491, 11.928], [8.132, 4.242, 4.488], [8.98, 8.042, 3.221], [5.623, 9.697, 2.776], [10.111, 5.578, 9.176], [5.513, 13.15, 0.275], [11.67, 8.199, 12.862], [11.665, 7.006, 7.158], [13.391, 8.141, 9.034], [1.772, 10.298, 3.954], [2.053, 8.927, 0.835], [4.312, 2.287, 11.057], [7.381, 1.552, 3.201], [4.009, 11.906, 2.374], [8.346, 6.781, 12.676]]}}, "structure_relaxed_by_dft": {"cubic_cell_side_angstrom": 13.737, "positions_angstrom": {"S": [[0.642, 5.417, 13.287], [0.474, 12.835, 1.552], [4.307, 13.481, 9.224], [13.122, 2.023, 4.233], [13.693, 2.096, 0.593], [10.16, 1.094, 5.881], [1.558, 0.453, 6.811], [12.34, 10.09, 1.784], [11.649, 3.729, 12.007], [1.888, 11.068, 8.518], [12.582, 12.449, 8.182], [4.611, 11.805, 6.414], [11.872, 4.435, 1.841], [3.055, 11.706, 12.104], [5.045, 9.966, 9.344], [10.755, 1.042, 2.303], [0.822, 0.32, 10.287]], "Sb": [[13.303, 7.428, 0.809], [4.015, 0.431, 6.872], [5.122, 5.529, 4.354], [12.08, 0.325, 9.949], [7.963, 13.647, 6.08], [1.695, 7.299, 5.908], [5.465, 11.327, 11.552], [2.547, 9.292, 12.127], [12.652, 5.734, 10.703], [12.221, 12.052, 0.27], [8.617, 5.688, 2.022], [3.474, 0.921, 13.497]], "Si": [[3.989, 11.507, 8.425], [12.878, 3.98, 13.693], [0.895, 12.957, 8.448], [11.498, 0.595, 4.285], [12.402, 2.411, 2.273], [13.654, 11.368, 2.967]], "Te": [[8.224, 0.27, 13.084], [8.564, 9.68, 0.574], [8.394, 2.97, 0.312], [8.83, 11.151, 11.767], [12.089, 11.999, 4.833], [8.77, 12.108, 2.247], [2.477, 6.551, 9.953], [11.89, 2.594, 8.217], [5.329, 8.825, 12.785], [2.353, 5.488, 3.573], [4.406, 3.317, 0.983], [8.973, 8.463, 10.215], [8.889, 7.197, 5.895], [0.454, 3.82, 9.087], [7.633, 1.726, 10.14], [8.153, 11.146, 4.786], [4.595, 2.295, 3.634], [7.353, 3.246, 7.788], [1.384, 4.514, 6.235], [4.619, 3.916, 7.474], [4.836, 4.724, 11.947], [13.023, 8.029, 4.64], [9.117, 9.94, 7.73], [8.75, 12.532, 8.85], [4.634, 6.633, 8.262], [5.221, 8.364, 5.162], [7.838, 4.203, 11.644], [5.846, 6.276, 1.717], [13.468, 10.848, 11.733], [8.319, 4.191, 4.668], [9.436, 8.127, 3.352], [5.291, 9.333, 2.502], [10.082, 5.916, 9.266], [5.817, 13.112, 0.498], [11.994, 8.575, 12.284], [11.651, 6.801, 6.826], [0.294, 7.839, 8.674], [1.898, 10.756, 4.368], [2.109, 8.523, 1.042], [3.85, 2.353, 11.084], [7.339, 1.803, 3.517], [4.029, 11.868, 2.97], [9.006, 6.948, 13.091]]}}, "run_times": ["a learned potential's quench at 0.5 K/ps in LAMMPS, 4 melts to a run, 4 runs (399 to 400 atoms): 7,225 to 7,581 s each on 4 vCPUs (AMD EPYC).", "a learned potential's quench of 6 small cells in LAMMPS (78 atoms): 310 s on 4 vCPUs (AMD EPYC).", "r²SCAN-D3 relaxation, 6 runs (78 to 83 atoms): 140 to 491 s each on 16 vCPUs (AMD EPYC, Intel Xeon).", "r²SCAN-D3 single point, 6 runs (78 to 83 atoms): 10 to 14 s each on 16 vCPUs (AMD EPYC, Intel Xeon).", "HSE06 single point, 6 runs (78 to 83 atoms): 26 to 106 s each on 16 vCPUs (AMD EPYC)."]}